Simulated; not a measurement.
{"formula": "Sc6AgAl3", "space_group": "P2_1/m", "property": "relaxed structure and formation energy", "method": {"name": "r²SCAN", "program": "dft", "known_error": "On alloys and other crystals with few anions or none in our tests, it missed measured formation enthalpies by 0.05 eV per atom and volumes by 1.5% on average. Its competing phases and elements may have used any of our builds. Put on one zero, their energies agreed within 0.13 meV per atom in nine of ten, but about one magnetic run in fifty ended in another state."}, "notes": ["A learned potential took the relaxation's first steps, and DFT finished it. No distortion of lower symmetry was looked for, except any that an order of spins or orbitals brings, so the crystal may be unstable against one.", "The hull is built from a list of measured and predicted phases of these elements, in the same method. Most of those were relaxed by a learned potential and then loosely by DFT, which in a few left the potential's cell as it was.", "In our tests the cohesive energies of 22 transition metals missed by 0.4 eV per atom on average, and a compound carries its elements' errors in proportion.", "The states at the Fermi level are averaged over about 0.1 eV.", "A label such as Sc1 counts that element's sites, in the structure's order.", "The formation energy is relative to hcp Sc (ferromagnetic in r²SCAN, unlike the real metal; the moments lower that metal by about 40 meV per Sc atom), fcc Ag and fcc Al.", "Our list of phases has no other structure of this formula, so none was compared."], "caution": "Some of these results are doubtful; see the notes after them.", "structure": {"cell": {"a": 8.391, "b": 4.87, "c": 10.697, "beta": 109.79}, "sites": [["Sc", "2e", 0.041, 0.25, 0.4214], ["Sc", "2e", 0.2469, 0.25, 0.0038], ["Sc", "2e", 0.3597, 0.25, 0.3356], ["Sc", "2e", 0.403, 0.25, 0.6286], ["Sc", "2e", 0.6628, 0.25, 0.2055], ["Sc", "2e", 0.8367, 0.25, 0.8335], ["Ag", "2e", 0.5419, 0.25, 0.9067], ["Al", "2e", 0.1083, 0.25, 0.7164], ["Al", "2e", 0.7291, 0.25, 0.5293], ["Al", "2e", 0.9713, 0.25, 0.1297]], "relaxed_in": "r²SCAN", "before_relaxation": {"source": "a calculated one from the Alexandria database", "space_group": "P2_1/m", "cell": {"a": 8.415, "b": 4.866, "c": 10.724, "beta": 109.87}, "sites": [["Sc", "2e", 0.0422, 0.25, 0.422], ["Sc", "2e", 0.2439, 0.25, 0.005], ["Sc", "2e", 0.3579, 0.25, 0.3354], ["Sc", "2e", 0.4042, 0.25, 0.6292], ["Sc", "2e", 0.6644, 0.25, 0.2076], ["Sc", "2e", 0.8365, 0.25, 0.8321], ["Ag", "2e", 0.5409, 0.25, 0.91], ["Al", "2e", 0.1094, 0.25, 0.7165], ["Al", "2e", 0.7285, 0.25, 0.5278], ["Al", "2e", 0.9708, 0.25, 0.13]]}}, "values": {"formation_energy_eV_per_atom": -0.335, "energy_above_hull_meV_per_atom": 41, "cohesive_energy_eV_per_atom": 4.12, "band_gap_eV": 0.0, "states_at_fermi_level_per_eV_per_atom": 0.63, "unenhanced_sommerfeld_coefficient_mJ_per_K2_per_mol_of_atoms": 1.5, "density_g_per_cm3": 3.7, "volume_Å3_per_atom": 20.57, "magnetic_order": "antiferromagnetic", "kind_of_order_is_decided_in_this_method": false, "net_moment_μB_per_formula_unit": 0.0, "dimensions_of_bonding": 3, "is_polar": false, "nearest_neighbours_Å": {"Sc–Ag": 2.8, "Sc–Al": 2.87, "Sc–Sc": 3.03}, "neighbours": {"Sc1": "7 Al at 2.90 to 3.20 Å and 5 Sc at 3.10 to 3.23 Å [anticuboctahedron]", "Sc2": "4 Al (1 at 2.90, 1 at 3.04 and 2 at 3.09 Å), 3 Ag (2 at 2.97 and 1 at 2.99 Å) and 7 Sc at 3.21 to 3.56 Å", "Sc3": "8 Sc at 3.03 to 3.35 Å and 4 Al (2 at 3.05, 1 at 3.09 and 1 at 3.26 Å)", "Sc4": "1 Ag at 2.80 Å, 4 Al (1 at 2.93, 2 at 2.96 and 1 at 3.25 Å) and 7 Sc (6 at 3.03 to 3.17 and 1 at 3.56 Å) [anticuboctahedron]", "Sc5": "4 Al (1 at 2.96, 2 at 3.04 and 1 at 3.32 Å), 3 Ag (2 at 2.99 and 1 at 3.01 Å) and 7 Sc at 3.17 to 3.56 Å", "Sc6": "1 Ag at 2.84 Å, 5 Al at 2.87 to 3.07 Å and 6 Sc at 3.15 to 3.56 Å", "Ag": "8 Sc at 2.80 to 3.01 Å and 2 Ag at 3.37 Å", "Al1": "8 Sc at 2.90 to 3.04 Å and 3 Al (1 at 3.13 and 2 at 3.14 Å)", "Al2": "11 Sc at 2.96 to 3.32 Å and 1 Al at 3.13 Å [anticuboctahedron]", "Al3": "9 Sc at 2.87 to 3.26 Å and 2 Al at 3.14 Å"}, "shortest_distances_of_other_pairs_Å": {"Ag–Al": 3.52}, "lowest_mixture_of_other_formulas": [{"formula": "Sc2Al", "space_group": "P6_3/mmc", "share_of_atoms": 0.6, "formation_energy_eV_per_atom": -0.376, "structure_is_from": "the Materials Project"}, {"formula": "Sc3Ag2Al", "space_group": "Cmmm", "share_of_atoms": 0.3, "formation_energy_eV_per_atom": -0.342, "structure_is_by_analogy": true}, {"formula": "ScAl", "space_group": "Pbam", "share_of_atoms": 0.1, "formation_energy_eV_per_atom": -0.479, "structure_is_from": "OQMD"}], "energy_above_that_mixture_meV_per_atom": 41}, "notes_on_the_results": {"notes": ["The magnetic order is undecided, since the lowest states are too close to rank with confidence. DFT often gives a metal weak moments that the real one lacks, so this one's may not be real."]}, "run_times": {"relaxation_and_ground_state": ["The learned potential PET-MAD, first guess at the structure, which DFT may not use (20 atoms): 15 s on 4 vCPUs (AMD EPYC).", "r²SCAN single point (20 atoms, 24 k-points, spin-polarised): 39 s on 4 vCPUs (Intel Xeon).", "r²SCAN single point, 28 runs: from 7 s (20 atoms, 120 k-points, light settings) to 3.4 min (40 atoms, 60 k-points, spin-polarised, light settings) on 16 vCPUs, summing to 34 min.", "r²SCAN relaxation (20 atoms, 96 k-points, spin-polarised, 6 steps): 59 s on 16 vCPUs (AMD EPYC).", "r²SCAN single point with band energies (40 atoms, 120 k-points, bands at 116 k-points, spin-polarised): 3.4 min on 16 vCPUs (AMD EPYC).", "Together these used 10 vCPU-hours."]}}